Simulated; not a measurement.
{"step": "Ga–Cl + H₂O → Ga–OH + HCl", "site": "a dangling bond on Ga, backed by two As and one O", "place": "0.5 Å into the In₀.₅Ga₀.₅As from interface 2, the lower cation-terminated (001) face of In₀.₅Ga₀.₅As under Al₂O₃", "stack": "Al₂O₃ on cation-terminated In₀.₅Ga₀.₅As(001)", "series": ["water at one passivated site (at H122, a dangling bond on Ga, backed by two As and one O) in a stack of Al₂O₃ on cation-terminated In₀.₅Ga₀.₅As(001), by the passivant"], "model": "The clean cell has 262 atoms and is 11.8 × 11.7 Å in the plane. It repeats 19 Å of In₀.₅Ga₀.₅As and 13 Å of amorphous Al₂O₃, with no vacuum. The cell is a periodic stack of 19 Å of In₀.₅Ga₀.₅As(001), at its own r²SCAN lattice in the plane, and 13 Å of amorphous Al₂O₃, of about 3.2 g/cm³. The alloy is ordered, with In and Ga in alternate planes that are normal to the interface. The channel's two faces have 19 In–O, 14 Ga–O and 2 Ga–H bonds. The film has just enough oxygen to close every shell. The learned potentials NEP89 and PET-MAD melted the film and cooled it over about 140 ps, with restraints that kept the faces' chosen bonds, the layers and a small dipole, and kept it from crystallising. It was chosen from several such quenches for a clean gap and a weak field in the channel, in r²SCAN. r²SCAN made and undid 12 defects in it, to let it settle, and relaxed its atoms and its period. A real interface has many local structures, and this is only one model. The disorder of so small a cell leaves a built-in field of about 0.5 V/nm in the film, in HSE06, which shifts its levels with depth.", "method": "Plane-wave PAW DFT in our DFT code, with waves that fade out about a cutoff of 510 eV and end at 561, the one k-point (¼, ¼, ¼) and 0.01 eV of Gaussian smearing. A model of springs sketched routes for this step, with its possible partners and the sides from which they meet. A learned potential followed those, and proposed 2 routes. The meta-GGA r²SCAN took a single point at each one's top, and relaxed the ends of each, with all atoms free in a fixed lattice. It ran a climbing-image nudged elastic band of five inner images on 2 of them, and the one with about the lowest top is given, with a preference for the named bonds and for low ends. The screened hybrid HSE06 then relaxed that route's ends and band again. The values in the double range-separated hybrid HISS are single points on HSE06's structures. The values in r²SCAN+rVV10 and the GGA RPBE are single points on r²SCAN's structures. The periodic images of each stage's fitted dipole are removed by this study's own model of layered dielectrics. Every functional's start, top and end were solved with a search for lower electronic states. This is one step at one site of one model, and another mechanism can be lower. The energies have no vibrations, tunnelling or temperature.", "known_errors": "Against 10 measured activation energies of H₂'s reaction with dangling bonds and of the H's loss, with zero-point terms, HSE06 was 0.35 eV off on average (16% of their size). That missed our marks, but beat predicting no change between like cases. The others' mean misses were: HISS 0.36 eV (17%), r²SCAN 0.39 eV (18%). At the Si and Ge of a channel, its barriers counted from H₂ in the gas were on average 0.33 eV too low (21%), and its energies to free an H atom 0.48 eV too high (18%). Some of the measured barriers count from H₂ dissolved in the oxide, which could move that first error by 0.1 eV (6%) either way. Those are all in Si, SiGe, SiC or SiO₂, and no other material's, passivant's or step's energy was checked. In 162 cases drawn at random, a wider search from another seed found a top over 0.1 eV lower in r²SCAN for 11, by up to 1.05 eV (65% of its barrier). In 124 cases, VASP's r²SCAN barrier on the same structures differed by 0.01 eV on average (0.9%). A site alone was relaxed once from the clean stack's structure, with no search for lower forms. ", "notes": ["The two paths differ in whether O165–Al213 changes, so some of the functionals' spread may come from that."], "conventions": "The reaction energy is the end's less the start's. Each is this route's own local minimum, with the reactants or the products side by side, and their lowest form can lie well under it. Atoms keep their numbers in the clean stack, but for added ones and the site's own H, which follow those, and z runs across the layers. Each near atom is given in one periodic image, so a bond may cross the cell's edge. An IAO charge is an atom's charge in our DFT code's intrinsic atomic orbitals.", "bonds_in_HSE06": {"broken": ["Ga2–Cl263", "In5–O264", "O165–Al213", "O264–H266"], "formed": ["Ga2–O264", "In5–Cl263", "Al258–O264", "Cl263–H266"]}, "barrier_eV": {"HSE06": 1.7, "HISS": 1.68, "r²SCAN": 1.66, "r²SCAN+rVV10": 1.64, "RPBE": 1.76}, "reverse_barrier_eV": {"HSE06": 0.11, "HISS": 0.1, "r²SCAN": 0.04, "r²SCAN+rVV10": 0.04, "RPBE": 0.03}, "reaction_energy_eV": {"HSE06": 1.59, "HISS": 1.58, "r²SCAN": 1.61, "r²SCAN+rVV10": 1.59, "RPBE": 1.73}, "eV over the neutral passivated site alone and H₂O in the gas": {"start": {"HSE06": 0.57, "HISS": 0.53, "r²SCAN": 0.34, "r²SCAN+rVV10": 0.11, "RPBE": 1.11}, "top": {"HSE06": 2.27, "HISS": 2.2, "r²SCAN": 1.99, "r²SCAN+rVV10": 1.74, "RPBE": 2.87}, "end": {"HSE06": 2.17, "HISS": 2.1, "r²SCAN": 1.95, "r²SCAN+rVV10": 1.7, "RPBE": 2.84}}, "agreement_of_the_functionals": {"spread_of_the_barrier": "0.12 eV, or 7% of HSE06's barrier", "all_give_the_reaction_energy_one_sign": true}, "paths": {"HSE06": {"distance_along_it_angstrom": [0.0, 1.72, 3.11, 4.73, 6.08, 7.64, 9.03], "uncorrected_energy_eV": [0.0, 0.36, 0.44, 0.39, 0.4, 1.71, 1.61], "lengths_angstrom": {"Ga2–Cl263": [2.3, 3.11, 3.54, 3.7, 3.81, 3.86, 3.82], "Ga2–O264": [3.19, 3.38, 2.83, 2.04, 2.08, 1.89, 1.87], "In5–Cl263": [4.67, 3.57, 3.39, 3.07, 2.71, 2.76, 2.77], "In5–O264": [2.28, 2.3, 2.5, 3.26, 3.66, 3.88, 3.92], "O165–Al213": [2.14, 2.12, 2.13, 2.12, 2.11, 2.44, 2.59], "Al258–O264": [3.11, 3.05, 2.95, 2.92, 2.2, 1.99, 1.92], "Cl263–H266": [2.09, 1.95, 2.35, 1.95, 1.73, 1.3, 1.32], "O264–H266": [0.97, 0.97, 0.98, 0.98, 1.01, 2.12, 2.88]}}, "r²SCAN": {"distance_along_it_angstrom": [0.0, 1.35, 2.8, 4.71, 6.04, 7.47, 8.08], "uncorrected_energy_eV": [0.0, 0.2, 0.37, 0.44, 0.38, 1.67, 1.63], "lengths_angstrom": {"Ga2–Cl263": [2.3, 2.53, 3.44, 3.7, 3.86, 3.89, 3.81], "Ga2–O264": [3.17, 3.37, 3.19, 2.08, 2.08, 1.9, 1.88], "In5–Cl263": [4.73, 3.91, 3.43, 3.0, 2.71, 2.75, 2.71], "In5–O264": [2.29, 2.27, 2.35, 3.17, 3.69, 3.87, 3.91], "Al258–O264": [3.1, 3.06, 2.94, 2.9, 2.19, 1.99, 1.96], "Cl263–H266": [2.17, 1.9, 2.28, 1.96, 1.7, 1.3, 1.32], "O264–H266": [0.98, 0.98, 0.98, 0.99, 1.03, 2.14, 2.63]}}}, "hydrogen's_vibrations_in_r²SCAN": {"moving_atoms_with_all_others_held": ["H266"], "harmonic_modes_per_cm": {"start": [640, 1132, 3440], "top": ["400i", 422, 2542], "end": [383, 546, 2289]}, "zero_point_energy_to_add_eV": {"barrier": {"H": -0.139, "D": -0.099}, "reverse_barrier": {"H": -0.016, "D": -0.011}, "reaction_energy": {"H": -0.124, "D": -0.087}}}, "rates": {"about": "Estimates as (kT/h) exp(−barrier/kT), with any zero-point term above, and with no entropy or tunnelling. They are for atoms that already lie as at that end, so the supply of a reactant isn't in them. A barrier under 0.15 eV has none, nor has a path with no top between its ends, or an end that is held or that lies over a dip. The isotope ratio is from the harmonic partition functions of the modes above. An error of 0.1 eV is a factor of 18 at 125 °C, and of 6 at 400 °C.", "forward at 125 °C": {"log10_per_second": {"HSE06": -6.8, "HISS": -6.6, "r²SCAN": -6.3, "r²SCAN+rVV10": -6.1, "RPBE": -7.6}, "spread_in_decades": 1.5, "rate_over_that_with_D_for_every_moving_H": 3.2}, "forward at 400 °C": {"log10_per_second": {"HSE06": 1.5, "HISS": 1.6, "r²SCAN": 1.8, "r²SCAN+rVV10": 1.9, "RPBE": 1.0}, "spread_in_decades": 0.9, "rate_over_that_with_D_for_every_moving_H": 2.1}}, "electrons_in_HSE06": {"gap of In₀.₅Ga₀.₅As, eV": 0.52, "start": {"iao_charges": {"Cl263": -0.22, "O264": -0.68, "H265": 0.38, "H266": 0.38, "Ga2": 0.56}}, "top": {"iao_charges": {"Cl263": 0.04, "O264": -0.74, "H265": 0.38, "H266": 0.21, "Ga2": 0.68}}, "end": {"iao_charges": {"Cl263": 0.08, "O264": -0.74, "H265": 0.34, "H266": 0.18, "Ga2": 0.7}}}, "ends_in_HSE06": {"start": [{"atom": "Cl263", "bonds_angstrom": {"Ga2": 2.3}}, {"atom": "O264", "bonds_angstrom": {"H266": 0.973, "H265": 0.988, "In5": 2.275}, "bond_angles_degrees": [99.7, 103.6, 110.8]}, {"atom": "H265", "bonds_angstrom": {"O264": 0.988}}, {"atom": "H266", "bonds_angstrom": {"O264": 0.973}}, {"atom": "Ga2", "bonds_angstrom": {"O118": 1.852, "Cl263": 2.3, "As9": 2.483, "As10": 2.558}, "bond_angles_degrees": [78.3, 99.4, 102.5, 112.1, 131.5, 137.0]}], "end": [{"atom": "Cl263", "bonds_angstrom": {"H266": 1.319, "In5": 2.773}, "bond_angles_degrees": [103.2]}, {"atom": "O264", "bonds_angstrom": {"H265": 0.958, "Ga2": 1.865, "Al258": 1.921}, "bond_angles_degrees": [105.6, 114.2, 132.1]}, {"atom": "H265", "bonds_angstrom": {"O264": 0.958}}, {"atom": "H266", "bonds_angstrom": {"Cl263": 1.319}}, {"atom": "Ga2", "bonds_angstrom": {"O118": 1.841, "O264": 1.865, "As9": 2.452, "As10": 2.612}, "bond_angles_degrees": [96.3, 102.5, 107.2, 109.5, 112.9, 124.8]}]}, "near_atoms_in_HSE06_angstrom": {"start": {"H266": [-0.68, -1.29, -0.39], "Cl263": [-1.04, 0.73, -0.81], "O264": [-0.89, -2.08, 0.14], "H265": [-1.24, -2.72, -0.52], "As10": [-0.71, 1.7, 2.09], "Ga2": [-2.61, 0.52, 0.85], "In7": [1.33, 2.42, 0.29], "O153": [0.86, 0.82, -2.86], "O117": [2.76, 0.94, -0.72], "O262": [-0.63, -1.67, -2.7], "In21": [0.85, 0.06, 3.44], "In5": [1.02, -3.16, 0.74], "Al142": [-0.65, -0.11, -3.47], "Al135": [2.56, 0.44, -2.47], "As13": [2.52, -1.4, 1.95], "O127": [0.69, 3.33, -1.43], "Al258": [-2.49, -1.78, -2.51], "O249": [-2.46, -0.03, -3.15], "O125": [1.03, -3.5, -1.35], "Ga6": [3.96, -0.05, 0.38], "Al206": [0.12, 2.54, -3.06], "O118": [-4.18, 1.0, -0.01], "O165": [3.38, -1.11, -2.64], "Al190": [-0.06, -3.4, -2.82], "O236": [-1.77, -3.6, -1.95], "As9": [-3.44, -1.47, 2.09], "O121": [-3.74, -1.54, -1.24], "As12": [-0.63, -4.39, 2.33], "Al197": [-4.88, -0.19, -1.11], "Al161": [-2.48, -5.06, -1.39], "O119": [-3.34, -4.71, 0.1], "Al213": [5.03, -2.3, -1.96]}, "top, those over 0.1 Å from the start": {"H266": [0.0, 0.0, 0.0], "Cl263": [0.9, -0.8, -0.48], "O264": [-1.79, -1.04, -0.5], "H265": [-1.49, -1.81, -0.01], "As10": [-0.68, 1.52, 1.73], "Ga2": [-2.65, 0.13, 0.71], "In7": [1.54, 2.55, 0.23], "O153": [0.77, 0.92, -2.75], "O117": [2.94, 1.14, -0.76], "O262": [-0.59, -1.68, -2.83], "In21": [0.87, 0.02, 3.33], "In5": [1.13, -3.24, 0.8], "Al135": [2.51, 0.53, -2.46], "As13": [2.65, -1.47, 2.04], "Al258": [-2.41, -1.71, -2.26], "O249": [-2.38, 0.11, -2.91], "O118": [-4.14, 0.85, -0.08], "O165": [3.18, -1.05, -2.64], "As9": [-3.55, -1.58, 2.21], "O121": [-4.03, -1.7, -1.34], "Al197": [-4.99, -0.24, -1.16], "Al213": [5.08, -2.41, -1.92]}, "end, those over 0.1 Å from the start": {"H266": [0.57, 0.02, 0.54], "Cl263": [0.92, -0.79, -0.44], "O264": [-1.87, -1.09, -0.53], "H265": [-0.91, -1.06, -0.57], "As10": [-0.67, 1.5, 1.71], "Ga2": [-2.62, 0.12, 0.67], "In7": [1.55, 2.6, 0.23], "O153": [0.74, 0.93, -2.74], "O117": [2.91, 1.14, -0.75], "In5": [1.11, -3.26, 0.82], "Al135": [2.48, 0.56, -2.47], "As13": [2.65, -1.49, 2.05], "Al258": [-2.44, -1.73, -2.25], "O249": [-2.4, 0.1, -2.95], "O118": [-4.15, 0.85, -0.07], "O165": [3.1, -1.03, -2.65], "As9": [-3.53, -1.56, 2.21], "O121": [-4.07, -1.7, -1.34], "Al197": [-5.0, -0.23, -1.15], "Al213": [5.14, -2.44, -1.9]}}, "other_routes_in_r²SCAN": ["Its top lies 0.97 eV under the given one's, and in it O125–H266 also forms and Cl263–H266 doesn't change as named."], "run_times": ["r²SCAN relaxation in our DFT code (262 atoms): 176 s on 16 vCPUs (AMD EPYC).", "r²SCAN single point with a search for lower states in our DFT code, 5 runs (262 to 265 atoms): 114 to 376 s each on 32 vCPUs (AMD EPYC, Intel Xeon).", "sketches of the reaction's routes from a model of springs: 5 s on 2 vCPUs (AMD EPYC).", "searches for saddles and their ends with a learned potential, and not DFT (265 atoms): 75 s on one shared H100.", "r²SCAN single point in our DFT code, 2 runs (265 atoms): 77 to 80 s each on 16 vCPUs (AMD EPYC).", "r²SCAN relaxation of a reaction's end in our DFT code, 5 runs (262 to 265 atoms): 233 to 591 s each on 16 vCPUs (AMD EPYC, Intel Xeon).", "r²SCAN elastic band in our DFT code, 2 runs (265 atoms): 742 to 2,021 s each on 32 vCPUs (AMD EPYC, AMD EPYC 9755).", "HSE06 relaxation in our DFT code (262 atoms): 330 s on 32 vCPUs (AMD EPYC).", "HSE06 single point with a search for lower states in our DFT code (262 atoms): 55 s on one H200.", "HSE06 relaxation of a reaction's end in our DFT code, 3 runs (262 to 265 atoms): 332 to 1,104 s each on 32 vCPUs (AMD EPYC, AMD EPYC 9755, Intel Xeon).", "HSE06 elastic band in our DFT code (265 atoms): 210 s on one H100.", "HSE06 single point with a search for lower states in our DFT code, 4 runs (262 to 265 atoms): 56 to 69 s each on one H100.", "HISS single point with a search for lower states in our DFT code, 5 runs (262 to 265 atoms): 71 to 74 s each on one H100.", "RPBE single point with a search for lower states in our DFT code, 5 runs (262 to 265 atoms): 92 to 210 s each on 32 vCPUs (AMD EPYC, Intel Xeon).", "r²SCAN+rVV10 single point with a search for lower states in our DFT code, 5 runs (262 to 265 atoms): 99 to 259 s each on 32 vCPUs (AMD EPYC, Intel Xeon).", "r²SCAN displacements of hydrogen in our DFT code, 3 runs (265 atoms): 280 to 393 s each on 16 vCPUs (AMD EPYC, Intel Xeon)."]}